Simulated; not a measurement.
{"formula": "Ag3HfF7", "space_group": "Cm", "property": "surface energy and band edges", "of": {"face": "(1 1 0)", "terminations": ["1.5 F (out of 2 F), with Ag at 0.32 Å beneath it as cut", "0.5 F (out of 2 F), with Ag at 0.67 Å beneath it as cut"]}, "method": {"name": "r²SCAN on a slab", "program": "dft"}, "notes": ["The cut shares one plane's atoms unevenly between the two sides, and a face that ends in a whole plane can have very different values.", "The cut breaks 17.4 Ag–F (2.40 to 2.56 Å) and 1.6 Hf–F (2.09 Å) bonds per nm², besides 3.2 Ag–F (2.84 Å) contacts, for the two new faces together.", "The slab's two sides differ, so its energy and stress are their means, and any pair of numbers is in the order of the terminations.", "The slab is bare and stoichiometric. A learned potential (PET-OMat) chose its cut.", "The values leave out spin–orbit coupling.", "The remaining notes are on the crystal's structure and ground state.", "r²SCAN puts Cu's and Ag's filled d levels too high, so such a compound's gap is typically 1 to 2 eV too narrow, and can close."], "caution": "Some of these results are doubtful; see the notes after them.", "structure": {"cell": {"a": 7.723, "b": 7.587, "c": 6.26, "beta": 119.99}, "sites": [["Ag", "2a", 0, 0, 0], ["Ag", "4b", 0.0086, 0.2142, 0.6043], ["Hf", "2a", 0.5547, 0, 0.1056], ["F", "2a", 0.3402, 0, 0.2049], ["F", "2a", 0.6288, 0, 0.8291], ["F", "2a", 0.8664, 0, 0.2779], ["F", "4b", 0.1432, 0.2883, 0.3343], ["F", "4b", 0.364, 0.1878, 0.8619]], "relaxed_in": "r²SCAN", "starting_structure": "a calculated one from the Alexandria database", "slab": {"atoms": 88, "thickness_A": 20.1, "surface_cell": {"a": 6.66, "b": 9.63, "gamma": 81.1}}}, "values": {"mean_surface_energy_J_per_m2": null, "ionisation_energy_eV": null, "electron_affinity_eV": null}, "ground_state": {"method": "r²SCAN", "program": "dft", "energy_above_hull_meV_per_atom": 14, "magnetic_order": "none"}, "notes_on_the_results": {"notes": ["As cut, the slab has an electric field inside, from a polar cut or from charge that passes between its sides, and it wasn't relaxed. Another termination of this face needn't have one. Such a field tilts a slab's levels, and makes its energy depend on its thickness. So its figures are unreliable, and none is given as a value."], "on_the_method": {"known_error": "None applies, since it gives no value."}}, "run_times": {"this_property": ["The learned potential PET-OMat, first guess at the structure, which DFT may not use (11 atoms): 9 s on 4 vCPUs (AMD EPYC).", "The learned potential PET-OMat, screening and relaxations of candidate slabs, 6 runs (at most 128 atoms): from 56 s (1 face) to 8.3 min (14 faces) on 16 vCPUs, summing to 19 min.", "r²SCAN single point, 25 runs: from 17 s (22 atoms, 60 k-points) to 26 min (110 atoms, 54 k-points, cell with vacuum) on 16 vCPUs, summing to 2.1 h.", "r²SCAN single point, 8 runs: from 14 s (11 atoms, 80 k-points) to 58 s (33 atoms, 12 k-points, cell with vacuum) on 4 vCPUs (Intel Xeon), summing to 3.4 min.", "r²SCAN relaxation in a fixed cell, 2 runs (9 k-points, cell with vacuum, 7 steps): 33 s (33 atoms) and 47 s (55 atoms) on 16 vCPUs (Intel Xeon).", "r²SCAN single point with band energies (55 atoms, 12 k-points, bands at 20 k-points, cell with vacuum): 2.2 min on 16 vCPUs (Intel Xeon).", "r²SCAN single point with band energies, 2 runs (11 atoms, bands at 1 k-point): 10 s (45 k-points) and 11 s (60 k-points) on 4 vCPUs (Intel Xeon).", "HSE06 single point with band energies (11 atoms, 60 k-points, bands at 3 k-points): 27 s on 16 vCPUs (Intel Xeon).", "HSE06 single point (33 atoms, 4 k-points, cell with vacuum): 26 s on 16 vCPUs (Intel Xeon).", "Together these used 39 vCPU-hours.", "These runs were for 11 cuts of its faces together."]}}